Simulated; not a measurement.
{"formula": "Cu3(PO4)2", "space_group": "P-1", "property": "lattice thermal conductivity", "of": {"temperature_K": 600}, "method": {"name": "the phonons' Boltzmann equation with three-phonon, four-phonon and isotope scattering but none by spins, and wave-like tunnelling between branches, on forces from r²SCAN", "program": "The DFT code, phono3py 4.13 and FourPhonon 1.3, with our own scripts for the force constants", "known_error": "In our test of r²SCAN near 300 K on 7 crystals with such strongly damped phonons, it was typically a factor of 1.4 from the measured value, and mostly too low. None of those was a metal or a magnet, or held hydrogen."}, "notes": ["The crystal is taken as perfectly ordered, and any mixing of its elements on one kind of site, as in a solid solution, would usually lower the conductivity, and greatly if their masses differ widely.", "The conductivity is a mean over directions, for the perfect lattice as it is at 0 K, whether or not that survives to this temperature.", "The force constants were fitted to the forces in 70 randomly displaced supercells, with Born charges found by perturbation theory with PBEsol+U, on the crystal as relaxed in that, with a U of 7 eV on Cu.", "The forces are those of the antiferromagnetic state that was calculated, at 0 K. Heat that the spins carry is left out, and so is their scattering of phonons. That scattering would lower the lattice's part, above all where the spins are disordered. In our test at 300 K, MnF₂, MnO and MnTe, and NiO and Fe₂O₃ with a U, came out at 0.7 to 1.4 times their measured conductivities, but Cr₂O₃ at 3.4 times.", "The strongest bonds set the cubic forces' share, which says little of a loosely held atom.", "The carriers' medians are weighted by the heat that each mode carries, and that of the free path needn't be the product of the other two. These medians follow whichever modes still carry the heat, so more scattering can raise them.", "The carriers' speed along a direction is only its part that way, and the figures that name no direction are of the mean.", "Branches are counted from the lowest at each wavevector.", "The phonons' mesh has 693 wavevectors, and a listed mode's share of the heat is that of all its equivalent wavevectors together. The modes nearest Γ also stand for the longer waves that the mesh misses, so their shares, and those of the lowest frequencies, depend on the mesh. The four-phonon rates are sampled at random, so the lifetime and share of a mode that is scattered mostly that way can be far off.", "Tunnelling between branches is in the conductivity, and is left out of the shares of the heat and of the medians.", "The grains' walls are taken to scatter every phonon. The values by axis within one grain have the bulk crystal's tunnelling.", "An element's sites are numbered in the order in which the structure lists them.", "The heat capacity and the diffusivity too are the vibrations' alone.", "Wavevectors q are in the reciprocal axes of the conventional cell.", "The remaining notes are on the crystal's structure and ground state.", "r²SCAN can choose the wrong magnetic order, or give one to a crystal that really has none."], "caution": "Some of these results are doubtful; see the notes after them.", "values": {"conductivity_W_per_m_K": 2.8, "conductivity_by_axis_W_per_m_K": {"a": 3.3, "b": 1.8, "c": 3.2}, "principal_conductivities_W_per_m_K": [1.4, 3.0, 4.0], "isotopically_pure_conductivity_W_per_m_K": 2.8, "conductivity_in_100_nm_grains_W_per_m_K": 2.4, "conductivity_by_axis_within_one_100_nm_grain_W_per_m_K": {"a": 2.7, "b": 1.6, "c": 2.8}, "frequency_below_which_heat_is_carried_in_100_nm_grains_cm-1": {"50%": 100, "90%": 273}, "percent_of_heat_by_the_lowest_three_branches_in_100_nm_grains": 51, "lattice_thermal_diffusivity_mm2_per_s": 0.84, "isochoric_heat_capacity_MJ_per_m3_K": 3.32, "heat_carriers": {"median_free_path_nm": 5.7, "median_speed_km_per_s": 2.9, "median_lifetime_ps": 2.3, "percent_of_heat_capacity_that_carries_half_the_heat": 1.3}, "heat_carriers_along_the_best_direction": {"median_speed_km_per_s": 2.4, "median_lifetime_ps": 2.3, "percent_of_heat_capacity_that_carries_half_the_heat": 0.86}, "heat_carriers_along_the_worst_direction": {"median_speed_km_per_s": 1.2, "median_lifetime_ps": 1.8, "percent_of_heat_capacity_that_carries_half_the_heat": 1.2}, "frequency_below_which_heat_is_carried_cm-1": {"50%": 77, "90%": 247}, "percent_of_heat_by_frequency_cm-1": {"0 to 50": 32, "50 to 100": 26, "100 to 150": 17, "150 to 200": 10, "200 to 250": 6, "250 to 300": 2, "300 to 350": 1, "350 to 400": 1, "400 to 450": 0, "over 450": 5}, "percent_of_heat_by_branch": {"1": 16, "2": 27, "3": 15, "4": 6, "5": 5, "6": 5, "7 to 39": 25}, "modes_that_carry_the_most_heat": [{"branch": 2, "at": "q = (0, 0, 1/7)", "equivalent_wavevectors": 2, "frequency_cm-1": 29, "speed_km_per_s": 4.3, "lifetime_ps": 26, "percent_of_heat": 3.5}, {"branch": 2, "at": "q = (1/11, 0, 0)", "equivalent_wavevectors": 2, "frequency_cm-1": 26, "speed_km_per_s": 3.8, "lifetime_ps": 33, "percent_of_heat": 2.7}, {"branch": 3, "at": "q = (0, 0, 1/7)", "equivalent_wavevectors": 2, "frequency_cm-1": 55, "speed_km_per_s": 6.3, "lifetime_ps": 5.9, "percent_of_heat": 1.7}, {"branch": 1, "at": "q = (1/11, 0, 1/7)", "equivalent_wavevectors": 2, "frequency_cm-1": 28, "speed_km_per_s": 3.2, "lifetime_ps": 28, "percent_of_heat": 1.6}, {"branch": 2, "at": "q = (1/11, 1/9, 1/7)", "equivalent_wavevectors": 2, "frequency_cm-1": 42, "speed_km_per_s": 4.1, "lifetime_ps": 15, "percent_of_heat": 1.6}, {"branch": 2, "at": "q = (1/11, −1/9, 0)", "equivalent_wavevectors": 2, "frequency_cm-1": 44, "speed_km_per_s": 3.5, "lifetime_ps": 25, "percent_of_heat": 1.5}, {"branch": 2, "at": "q = (0, 1/9, 1/7)", "equivalent_wavevectors": 2, "frequency_cm-1": 37, "speed_km_per_s": 4.1, "lifetime_ps": 12, "percent_of_heat": 1.4}, {"branch": 2, "at": "q = (1/11, 0, −1/7)", "equivalent_wavevectors": 2, "frequency_cm-1": 39, "speed_km_per_s": 4.8, "lifetime_ps": 10, "percent_of_heat": 1.4}], "heat_capacity_weighted_anharmonic_linewidth_percent_of_frequency": 4.4, "cubic_forces_at_classical_thermal_displacements_percent_of_harmonic": 21, "four_phonon_percent_of_heat_carrying_phonons_scattering": 24, "tunnelling_percent_of_conductivity": 18}, "structure": {"cell": {"a": 4.843, "b": 5.359, "c": 6.175, "alpha": 72.95, "beta": 87.23, "gamma": 68.59}, "sites": [["Cu", "1a", 0, 0, 0], ["Cu", "2i", 0.273, 0.2192, 0.3182], ["P", "2i", 0.3589, 0.3445, 0.7802], ["O", "2i", 0.154, 0.6397, 0.6573], ["O", "2i", 0.2276, 0.2242, 0.0064], ["O", "2i", 0.332, 0.6607, 0.168], ["O", "2i", 0.3757, 0.1413, 0.6378]], "relaxed_in": "r²SCAN", "starting_structure": "a calculated one from the Materials Project"}, "ground_state": {"method": "r²SCAN", "program": "dft", "energy_above_hull_meV_per_atom": 0, "magnetic_order": "antiferromagnetic"}, "notes_on_the_results": {"notes": ["The direction of the lowest principal value lies 30° from b.", "The conductivity would be 33% higher without four-phonon scattering, and unchanged in the relaxation-time approximation.", "Our own correction for the longest sound waves, which phono3py's mesh samples poorly, gives 10% of the conductivity.", "Tunnelling isn't calculated again for the mean values without four-phonon scattering, with one isotope of each element and in grains, but is held at 0.51 W/(m K).", "By the fitted force constants, the lowest optical mode at Γ is 85 cm⁻¹, with 86% of its kinetic energy on Cu (86% on Cu2) and 12% on O; and the lowest mode of the waves that double the cell, at q = (1/2, 0, 1/2), is 59 cm⁻¹, with 82% of its kinetic energy on Cu (63% on Cu2 and 19% on Cu1) and 14% on O.", "At 600 K its phonons are strongly damped. Heat then also shifts their frequencies, which is left out, and can change the value by a third or more.", "A separate calculation of its harmonic spectrum, by frozen waves, found no imaginary mode at its own wavevectors.", "The remaining notes are on the crystal's structure and ground state.", "Without a U, the gap in r²SCAN of a compound with moments on an open d shell can be several times too narrow."]}, "run_times": {"this_property": ["Drawing of randomly displaced supercells: 2 s on 4 vCPUs (Intel Xeon).", "r²SCAN single point, 74 runs (spin-polarised): from 25 s (78 atoms, 2×2×2 k-mesh) to 2.1 min (130 atoms, 12 k-points) on 16 vCPUs, summing to 78 min.", "PBEsol+U single point, 3 runs (26 atoms, spin-polarised): from 7 s (40 k-points) to 35 s (160 k-points) on 16 vCPUs, summing to 50 s.", "PBEsol+U search for the lowest filling of the orbitals (26 atoms, 12 k-points, spin-polarised, light settings): 26 s on 4 vCPUs (AMD EPYC).", "PBEsol+U relaxation (26 atoms, 40 k-points, spin-polarised, 8 steps): 16 s on 16 vCPUs (AMD EPYC).", "PBEsol+U single point with band energies, 3 runs (26 atoms, 160 k-points, spin-polarised): from 20 s (bands at 45 k-points) to 40 s (bands at 156 k-points) on 16 vCPUs (AMD EPYC), summing to 89 s.", "PBEsol+U DFPT permittivity and Born charges with their ground state (26 atoms, 60 k-points, 144-point k-mesh for the field's response in a reduced basis, spin-polarised): 9.2 min on 16 vCPUs (AMD EPYC).", "phono3py and FourPhonon, phonon Boltzmann transport with three-phonon scattering and randomly sampled four-phonon processes, after a fit of force constants to given forces (13 atoms, 693 three-phonon q-points): 8.9 min on 16 vCPUs (Intel Xeon).", "Together these used 26 vCPU-hours."]}}